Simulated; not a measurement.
{"formula": "MgCo3C", "space_group": "Pm-3m", "property": "surface energy and work function", "of": {"face": "(1 1 1)", "termination": "half a plane of C, with MgCo3 at 1.09 Å beneath it as cut"}, "method": {"name": "r²SCAN on a slab", "program": "dft"}, "notes": ["Those differ slightly, which adds to the error of any difference between the runs, and can by itself fail a check.", "The cut leaves half of one plane on each side, and a face that ends in a whole plane can have very different values.", "The slab is bare and stoichiometric. A learned potential (PET-OMat) chose its cut and starting positions, from which r²SCAN relaxed it.", "The remaining notes are on the crystal's structure and ground state.", "r²SCAN puts the magnetic metals Cr, Fe and Co too low in energy beside many of their compounds, so one that has been made can seem unstable, most of all where that element is among its competing phases.", "r²SCAN can give a metal moments that are too large, or that the real one lacks, and can choose the wrong order."], "caution": "Some of these results are doubtful; see the notes after them.", "structure": {"cell": {"a": 3.767}, "sites": [["Mg", "1a", 0, 0, 0], ["Co", "3c", 0, 0.5, 0.5], ["C", "1b", 0.5, 0.5, 0.5]], "relaxed_in": "r²SCAN", "starting_structure": "a calculated one from the Materials Project", "slab": {"atoms": 50, "thickness_A": 10.9, "surface_cell": {"a": 5.36, "b": 9.16, "gamma": 90.0}}}, "values": {"surface_energy_J_per_m2": null, "work_function_eV": null}, "ground_state": {"method": "r²SCAN", "program": "dft", "energy_above_hull_meV_per_atom": 53, "magnetic_order": "antiferromagnetic"}, "notes_on_the_results": {"notes": ["The slab, or the cell that it's set against, may not have kept the crystal's state of spins and orbitals. So its figures are unreliable, and none is given as a value.", "The cut breaks 24.4 Co–Co (2.65 to 2.68 Å), 24.4 Mg–Co (2.65 to 2.68 Å) and 12.2 Co–C (1.86 to 1.90 Å) bonds per nm², for the two new faces together.", "The remaining notes are on the crystal's structure and ground state.", "In its magnetic order, a distortion strains the crystal by up to 1.4%, which is averaged out in the structure that is given."], "on_the_method": {"known_error": "None applies, since it gives no value."}}, "run_times": {"this_property": ["The learned potential PET-OMat, first guess at the structure, which DFT may not use (10 atoms): 10 s on 4 vCPUs (AMD EPYC).", "The learned potential PET-OMat, screening and relaxations of candidate slabs, 3 runs (at most 96 atoms): from 30 s (1 face) to 1.8 min (7 faces) on 16 vCPUs (Intel Xeon), summing to 2.8 min.", "r²SCAN relaxation in a fixed cell, 5 runs (spin-polarised, cell with vacuum): from 74 s (20 atoms, 100 k-points, 6 steps) to 10 min (50 atoms, 28 k-points, 9 steps) on 16 vCPUs, summing to 26 min.", "r²SCAN single point, 7 runs (spin-polarised): from 15 s (10 atoms, 2,025 k-points) to 7.8 min (50 atoms, 66 k-points, cell with vacuum) on 16 vCPUs (AMD EPYC), summing to 19 min.", "r²SCAN single point (40 atoms, 88 k-points, spin-polarised, cell with vacuum): 19 min on 16 vCPUs (AMD EPYC).", "Together these used 18 vCPU-hours.", "These runs were for 5 cuts of its faces together."]}}